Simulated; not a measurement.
{"formula": "ScNiBi", "space_group": "F-43m", "property": "point defect", "of": {"defect": "O on Bi's site"}, "method": {"name": "HSE06 supercell at one k-point, with the atoms held where r²SCAN left them after a search in PBEsol, and corrected for its size", "program": "VASP 6.6.1, with our DFT code for the band gap and the permittivities, and pydefect 0.10.1 for the correction", "known_error": "Twenty donors' levels were 0.13 eV from measured ones on average, but the eight deeper than 0.1 eV were 0.3 off and the worst 1.2."}, "notes": ["Only the nearest neighbours are listed, so longer bonds may be left out.", "The remaining notes are on the crystal's structure and ground state.", "Without spin–orbit coupling, the gap in r²SCAN of a compound of Pb, Bi or Po can be far wider than the real one, as it is in PbTe and Bi₂Te₃."], "caution": "Some of these results are doubtful; see the notes after them.", "values": {"host_band_gap_eV": 0.26}, "structure": {"cell": {"a": 6.21}, "sites": [["Sc", "4a", 0, 0, 0], ["Ni", "4c", 0.25, 0.25, 0.25], ["Bi", "4b", 0.5, 0.5, 0.5]], "relaxed_in": "r²SCAN", "starting_structure": "a calculated one from the Materials Project"}, "ground_state": {"method": "r²SCAN", "program": "our DFT code", "energy_above_hull_meV_per_atom": 0, "magnetic_order": "none"}, "notes_on_the_results": {"notes": ["Charges from +1 to −3 were calculated, in a supercell of 48 atoms whose images lie 10.8 Å apart. There, at one mean-value k-point, away from Γ, VASP relaxed 21 defect structures with PBEsol, and then, with r²SCAN, the best at each charge that the defect held. A relaxation stops, often at its first step in the second functional, once it is predicted to gain under 4 meV more in the first or 8 meV in the second, and that gain is counted. One that runs out of steps may have up to 50 meV left. The size correction (after Kumagai and Oba) uses a static permittivity of 24.", "VASP then ran HSE06 on three of the defect's structures and on the perfect cell, with the atoms held. Those are the states that were stable in r²SCAN or might become so, and the hybrid hasn't tested any other charge. The valence-band top is the perfect cell's highest level, moved by r²SCAN's step from its k-point to the true top, and the gap of 0.3 eV is HSE06's by our DFT code. These values leave out spin–orbit coupling, which narrows the ground state's gap by 0.05 eV.", "A carrier that is widely spread in r²SCAN isn't shown to be localised in the hybrid. In so small a cell its exchange with itself and the size correction then make its level too deep, so that isn't settled. In our tests such acceptors came out 0.15 to 0.35 eV deeper than measured.", "As the Fermi level rises through the gap, the defect's charge seems to go from 0 to −1, then −2. (0/−1) isn't settled, and came out shallow: no deeper state of its hole was found, and a hydrogen-like model with a calculated band mass of 0.57 free-electron masses binds it by roughly 0.014 eV. (−1/−2) isn't settled, and came out 0.21 eV above the valence-band top and 0.06 eV below the conduction-band bottom. No positive state was found to be stable in the gap.", "Counting from the valence-band top, the study from r²SCAN's energies, in the same gap, has (0/−1) not settled; (−1/−2) not settled; (−2/−3) at 0.18 eV. Not all of that study's levels are settled.", "At a charge of −1, it has 3 Sc at 1.96 to 2.13 Å and 1 Ni at 2.00 Å, where Bi had 4 Ni at 2.69 Å and 6 Sc at 3.10 Å (of which 3 Sc are now 3.58 to 4.31 Å away and 3 Ni are now 3.17 to 3.99 Å away), and lies 1.4 Å off the site, and one Sc atom has moved 1.5 Å towards the defect's site. At a charge of −2, with one unpaired electron, it has 3 Sc at 1.93 to 2.13 Å and 1 Ni at 1.98 Å, where Bi had 4 Ni at 2.69 Å and 6 Sc at 3.10 Å (of which 3 Sc are now 3.42 to 4.31 Å away and 3 Ni are now 3.18 to 3.79 Å away), and lies 1.4 Å off the site, and one Sc atom has moved 2.1 Å towards the defect's site.", "This method can miss carriers that trap themselves on low-spin Co in its oxides, so it may miss one on Ni here, and a shallow level may in truth be deep. That near the conduction-band bottom, and at so high a charge, (−1/−2) may not lie in the gap at all, given the error of the correction for the cell's size.", "The study in r²SCAN has this doubt. By a count of its electrons it could be a donor, but no run at a positive charge gave a state that is counted. r²SCAN's valence band lies above HSE06's, and may cover a donor level. So any level near that band may be wrong, and a positive charge may be stable."]}, "run_times": {"this_property": ["Our DFT code, r²SCAN single point (3 atoms, 6×6×6 k-mesh): 5 s on 4 vCPUs (AMD EPYC).", "Our DFT code, HSE06 single point with band energies (3 atoms, 6×6×6 k-mesh, bands at 1 k-point): 13 s on 16 vCPUs (AMD EPYC).", "Our DFT code, r²SCAN single point with band energies (3 atoms, 7×7×7 k-mesh, bands at 4 k-points): 6 s on 4 vCPUs (AMD EPYC).", "Our DFT code, r²SCAN DFPT Γ-point phonons, permittivity and Born charges with their ground state (3 atoms, 7×7×7 k-mesh, further k-points of its own for the field's response): 20 s on 4 vCPUs (AMD EPYC).", "pydefect, finite-size charge corrections, 26 runs: 2 to 3 s each on 4 vCPUs, summing to 55 s.", "Its runs, timed or not, include those on the perfect crystal, and the semilocal search for the defect's structures."]}}